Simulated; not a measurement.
{"formula": "CrNi6Ga", "space_group": "P4/mmm", "property": "optical response and colour of a metal", "method": {"name": "r²SCAN", "program": "dft", "known_error": "In our tests on 21 metals, its reflectance near 633 nm missed the measured one by 4 percentage points in the median, but by 19 to 28 in copper, TiN and AuAl₂, and in an earlier test by 38 in VN."}, "notes": ["The spectrum is that of independent particles, without local fields or spin–orbit coupling. The free electrons' damping isn't calculated, but taken as 0.1 eV. The transitions between bands are smeared by 0.1 eV, and their lifetimes, which would smooth peaks and dips, are left out.", "A reflectance is a flat surface's at normal incidence, and the colour is that of its mirror reflection in daylight. They and ε are means over polarisations. The film is free-standing and has that mean ε, and the sunlight is AM1.5G. The sphere is far smaller than the wavelength, and a value for a range is a mean over photon energy.", "These are the figures of the magnetic order that is given, and can change much with that order. The plasma energy and colour can be far off if the moments are false.", "The lowest plasmon is taken as the first energy at which ε₁ rises through zero with an ε₂ under 2, or under 5 if that zero is sharp. The strongest peak of energy loss can lie far higher. Over 8 eV ε₁ often grazes zero, so the plasmon can be many eV wide, and another zero could have counted. Its energy hasn't been tested against measurement.", "The remaining notes are on the crystal's structure and ground state.", "r²SCAN puts the magnetic metals Cr, Fe and Co too low in energy beside many of their compounds, so one that has been made can seem unstable, most of all where that element is among its competing phases.", "r²SCAN can give a metal moments that are too large, or that the real one lacks, and can choose the wrong order."], "structure": {"cell": {"a": 3.534, "c": 7.028}, "sites": [["Cr", "1a", 0, 0, 0], ["Ni", "1c", 0.5, 0.5, 0], ["Ni", "1d", 0.5, 0.5, 0.5], ["Ni", "4i", 0, 0.5, 0.2476], ["Ga", "1b", 0, 0, 0.5]], "relaxed_in": "r²SCAN", "starting_structure": "a calculated one, made by putting other elements into a structure from the Materials Project or the Crystallography Open Database and relaxing it with the learned potential PET-OMat"}, "values": {"unscreened_plasma_energy_of_free_electrons_eV": 3.33, "least_unscreened_plasma_energy_over_polarisations_eV": 2.98, "polarisation_of_plasmon_and_onset": "across c", "lowest_plasmon_eV": 13.02, "interband_onset_eV": null, "reflectance_percent": {"450 nm": 64, "550 nm": 68, "633 nm": 70, "650 nm": 70}, "permittivity_at_633_nm": {"ε1": -15, "ε2": 33}, "interband_ε2": {"0.5 eV": 49, "0.75 eV": 59, "1 eV": 69, "1.25 eV": 58, "1.5 eV": 44, "2 eV": 31, "3 eV": 13, "5 eV": 5.6}, "plasmonic_quality_−ε1/ε2_at_633_nm": 0.45, "colour_CIELAB": {"L*": 86, "a*": 0, "b*": 4, "C*": 4}, "sunlight_absorbed_by_an_opaque_piece_percent": 32, "daylight_through_a_10_nm_film_percent": 16, "width_of_hyperbolic_range_eV": 0.0, "absorption_of_a_small_sphere_in_water_um2_per_um3": {"400 to 700 nm": 12, "700 to 1350 nm": 2.8}, "mean_interband_ε2_from_800_to_2500_nm": 57}, "ground_state": {"method": "r²SCAN", "program": "dft", "energy_above_hull_meV_per_atom": 9, "magnetic_order": "ferromagnetic"}, "notes_on_the_results": {"notes": ["The free electrons' plasma energy is 3.33 eV (3.5 across c and 3.0 along c). The plasmon is given for light polarised across c, where the crystal conducts best. That polarisation's ε₁ first rises through zero at 0.56 eV, but with an ε₂ of 56 that is too damped to count as a plasmon. The lowest zero that is sharp, or has little loss, is the plasmon at 13.02 eV.", "Up to 8 eV, the mean ε₂ of the transitions between bands has local peaks of 70 at 1.0 eV and 7.3 at 5.9 eV. For light polarised across c, the ε₂ of the transitions between bands is already over 1 at 0.3 eV, the lowest energy that is looked at, so no onset is given. A clear window, in which it stays under 1 just above the plasmon, is looked for only where the plasmon lies under 5 eV.", "The absorption of a small sphere of it in water has no strong, clear peak between 0.5 and 5 eV, but rises to 86 μm² per μm³ by 5 eV. The sphere's plasmon needs ε₁ near −3.5 and a small ε₂.", "From 1.17 eV to 1.32 eV, ε₁ is negative for one polarisation and positive for another, and that is the widest of several such stretches. But to count as hyperbolic it has to be larger in size than ε₂ in both, and no such range is 0.05 eV wide. Within that stretch it comes nearest at 1.23 eV, where ε is −3.2 + 59i across c and 2.7 + 59i along c."]}, "run_times": {"this_property": ["r²SCAN single point with independent-particle optics (8 atoms, 1,024 k-points, 65 empty bands, spin-polarised): 34 min on 4 vCPUs (AMD EPYC)."]}}